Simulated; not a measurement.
{"formula": "SrHf2F10", "space_group": "C2/c", "property": "band gap", "method": {"name": "HSE06, without phonons or spin–orbit coupling, but for the values that name the coupling", "program": "dft"}, "notes": ["The change that spin–orbit coupling makes to the gap is from HSE06 made self-consistent with it."], "structure": {"cell": {"a": 5.783, "b": 15.683, "c": 8.727, "beta": 106.35}, "sites": [["Sr", "4e", 0, 0.0703, 0.25], ["Hf", "8f", 0.1865, 0.3477, 0.0864], ["F", "4e", 0, 0.3111, 0.25], ["F", "4e", 0, 0.8024, 0.25], ["F", "8f", 0.1315, 0.3634, 0.5692], ["F", "8f", 0.1352, 0.2116, 0.0696], ["F", "8f", 0.1893, 0.06, 1.0263], ["F", "8f", 0.2424, 0.4434, 0.2397]], "relaxed_in": "r²SCAN", "starting_structure": "a guess, made by putting other elements into a known structure and scaling its cell"}, "values": {"band_gap_eV": 9.04, "gap_type": "direct", "valence_top_at": "Γ", "conduction_bottom_at": "Γ", "least_direct_gap_eV": 9.04, "band_gap_with_spin_orbit_eV": 9.02, "least_direct_gap_with_spin_orbit_eV": 9.02}, "ground_state": {"method": "r²SCAN", "program": "dft", "energy_above_hull_meV_per_atom": 24, "band_gap_eV": 7.46, "band_gap_with_spin_orbit_eV": 7.44, "magnetic_order": "none"}, "notes_on_the_results": {"on_the_method": {"known_error": "In our tests on 19 halides to which it gave over 6 eV, HSE06 was 2 eV narrower than the measured gap on average."}}, "run_times": {"this_property": ["HSE06 single point with band energies (26 atoms, 20 k-points, bands at 3 k-points): 31 s on 16 vCPUs (AMD EPYC).", "HSE06 single point (26 atoms, 12 k-points): 19 s on 16 vCPUs (AMD EPYC).", "HSE06+SOC single point (26 atoms, 12 k-points): 1.8 min on 16 vCPUs (AMD EPYC).", "Together these used 42 vCPU-minutes."]}}